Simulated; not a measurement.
{"material": "amorphous AlNdO₃ on GaN", "family": "amorphous insulators on GaN and silicon carbide", "design": {"channel": "GaN", "host": "Al", "guest": "Nd", "share": 0.5, "nitrogen": 0}, "what": "one cell of amorphous AlNdO₃", "formula": "Al21Nd21O63", "method": "Quenched from the melt with the learned potential PET-MAD, which also gave the vibrations, and relaxed with its cell in r²SCAN (our DFT code). The gap with vibrations is from one snapshot, so its difference from the gap at rest is noisy. A gap is at Γ. It passes over one filled level for every 20 anions, and up to as many empty ones that are spread over fewer than ten atoms. The optical permittivity is from r²SCAN in VASP.", "check_against_measurements": {"summary": "Barriers for holes were compared with 18 photoemission values from three groups, mostly of simple oxides on GaN. A change of insulator within one group's values was 0.63 eV off, against 1.03 eV for predicting no change, but among the metal oxides alone it was hardly better than predicting no change. Barriers for electrons failed the same check (1.6 eV off, no better than no change), and oxynitrides, the interface's own dipole and the other properties are unchecked.", "properties": {"barrier for holes": {"bar": "missed, with an error in a change of 0.63 eV, where 0.5 was allowed and predicting no change gives 1.03", "least_change_taken_as_resolved": "0.65 eV"}}, "failed": {"barrier for electrons": "an error in a change of 1.63 eV, against a bar of 0.50 and 1.60 for predicting no change"}}, "known_limit": "Against 12 measured cases on GaN and SiC, ten of this method's conduction edges were within about 0.8 eV, as often high as low. MgO's was about 3 eV too low, and that of an oxide of Al and Ti 1.5 eV too high. So a change in the barrier for electrons between insulators was no better than predicting none. Where our DFT code holds a lanthanide's 4f shell in the core, it uses pslibrary's PAW files with an added f projector. That projector was set by agreement with VASP, so a repeat in VASP isn't wholly independent.", "caveats": ["The learned potential treated Nd as La. DFT has Nd with its 4f shell in the core, so the edges leave out any 4f levels.", "By our own rule, a cell is partly crystallised if its cations' strongest Bragg peak is over half a perfect crystal's. Glassy ones have 0.15 to 0.4 of it, and some lie between.", "The hybrid's gaps of these glasses can miss those of real films by about 2 eV either way. Silica's is 9.9 eV against a measured 8.9 (Afanas'ev and Stesmans, 2000), and MgO's barriers on GaN are 2.3 eV for holes and 0.1 for electrons, against a measured 1.2 and 2.8 (Supardan and colleagues, 2019)."], "quench_ps": 13.8, "partly_crystallised": false, "density_g_cm3": 5.176, "optical_permittivity_zz": 3.41, "gap_ev": {"r2scan": 4.044, "hse06": 5.056, "dielectric_dependent_pbe0": 6.19, "dielectric_dependent_pbe0_with_vibrations": 5.663}, "cations": {"Al": {"anions_around": 4.095, "median_bond_angstrom": 1.772}, "Nd": {"anions_around": 7.048, "median_bond_angstrom": 2.455}}, "largest_force_left_ev_angstrom": 0.022, "structure_from_learned_potential": {"lattice_angstrom": [[11.56, 0.0, 0.0], [0.0, 11.56, 0.0], [0.0, 0.0, 11.56]], "sites_fractional": [["O", 0.629, 0.8193, 0.3529], ["Al", 0.4518, 0.8934, 0.7181], ["Al", 0.5082, 0.9635, 0.0041], ["Nd", 0.2124, 0.9598, 0.0957], ["Al", 0.065, 0.0194, 0.8005], ["O", 0.7626, 0.293, 0.39], ["O", 0.5202, 0.6511, 0.9838], ["Al", 0.4342, 0.4158, 0.5493], ["O", 0.5136, 0.8456, 0.0993], ["O", 0.0838, 0.4178, 0.4471], ["Al", 0.0216, 0.5547, 0.4202], ["O", 0.2653, 0.3188, 0.8686], ["O", 0.652, 0.0194, 0.9868], ["Al", 0.7005, 0.9428, 0.3016], ["O", 0.4008, 0.7492, 0.7388], ["O", 0.4223, 0.5996, 0.1948], ["O", 0.4729, 0.9371, 0.8609], ["O", 0.4537, 0.7443, 0.4733], ["O", 0.8953, 0.5861, 0.4989], ["Al", 0.419, 0.7262, 0.0841], ["O", 0.1567, 0.7141, 0.7777], ["O", 0.1279, 0.6686, 0.4305], ["Al", 0.9022, 0.1697, 0.693], ["O", 0.5927, 0.0299, 0.2221], ["O", 0.8816, 0.8133, 0.6462], ["O", 0.4918, 0.4233, 0.855], ["O", 0.0884, 0.4685, 0.6984], ["Nd", 0.1346, 0.3052, 0.5981], ["O", 0.3298, 0.361, 0.6474], ["O", 0.8709, 0.354, 0.9823], ["O", 0.1596, 0.4666, 0.0809], ["Nd", 0.8997, 0.4241, 0.7833], ["Nd", 0.4351, 0.2035, 0.2088], ["Nd", 0.6003, 0.6071, 0.7699], ["O", 0.6837, 0.6752, 0.5778], ["O", 0.3755, 0.4939, 0.427], ["O", 0.7294, 0.5363, 0.1007], ["O", 0.1877, 0.1058, 0.5141], ["Nd", 0.1339, 0.3468, 0.259], ["O", 0.2874, 0.5503, 0.8241], ["Al", 0.4821, 0.5148, 0.3178], ["Nd", 0.9577, 0.1661, 0.0349], ["O", 0.8024, 0.1394, 0.1686], ["O", 0.8086, 0.8833, 0.2121], ["O", 0.7949, 0.1692, 0.7981], ["O", 0.9949, 0.9096, 0.4427], ["Nd", 0.513, 0.4659, 0.0562], ["Al", 0.1047, 0.8191, 0.3961], ["O", 0.0783, 0.809, 0.2439], ["Nd", 0.3099, 0.6577, 0.5599], ["Nd", 0.579, 0.1164, 0.5484], ["Al", 0.1344, 0.5635, 0.8022], ["O", 0.6071, 0.57, 0.3845], ["O", 0.0404, 0.1664, 0.7607], ["Nd", 0.9451, 0.7585, 0.8524], ["Nd", 0.7178, 0.4327, 0.5196], ["O", 0.7021, 0.4241, 0.7306], ["Al", 0.951, 0.8562, 0.1639], ["O", 0.9097, 0.2956, 0.609], ["O", 0.0194, 0.5623, 0.9003], ["Nd", 0.6379, 0.2728, 0.8563], ["Nd", 0.9416, 0.5206, 0.0779], ["O", 0.5374, 0.3899, 0.2489], ["O", 0.2344, 0.8662, 0.4699], ["O", 0.8756, 0.0546, 0.6006], ["Nd", 0.1966, 0.6402, 0.1984], ["Al", 0.2144, 0.9707, 0.5808], ["O", 0.729, 0.0406, 0.4123], ["O", 0.2871, 0.259, 0.3513], ["Al", 0.2846, 0.1176, 0.3989], ["O", 0.6114, 0.2415, 0.0769], ["O", 0.3345, 0.9801, 0.6718], ["Al", 0.9554, 0.9275, 0.5849], ["Al", 0.3547, 0.4167, 0.7896], ["Nd", 0.8867, 0.1448, 0.3875], ["Al", 0.8337, 0.6764, 0.6052], ["Al", 0.2263, 0.3415, 0.0145], ["Al", 0.6707, 0.1018, 0.1117], ["O", 0.3146, 0.7979, 0.1973], ["O", 0.527, 0.159, 0.7494], ["O", 0.0884, 0.9457, 0.6652], ["Nd", 0.4277, 0.8912, 0.3315], ["Al", 0.6012, 0.7065, 0.4528], ["O", 0.7355, 0.7816, 0.8854], ["O", 0.9239, 0.7372, 0.0654], ["Nd", 0.7233, 0.9614, 0.7946], ["O", 0.3573, 0.3393, 0.0909], ["O", 0.5811, 0.9284, 0.6478], ["O", 0.2782, 0.039, 0.2675], ["O", 0.1447, 0.2247, 0.0693], ["Al", 0.2973, 0.7072, 0.8437], ["O", 0.8406, 0.6112, 0.743], ["O", 0.0208, 0.5449, 0.2654], ["O", 0.9338, 0.9627, 0.8507], ["O", 0.0132, 0.9829, 0.107], ["Nd", 0.3445, 0.1169, 0.8388], ["O", 0.2941, 0.7371, 0.9911], ["O", 0.5482, 0.3222, 0.5238], ["Nd", 0.7014, 0.7399, 0.0774], ["Nd", 0.7487, 0.3459, 0.2005], ["O", 0.4276, 0.0745, 0.4338], ["O", 0.472, 0.5385, 0.6342], ["O", 0.9559, 0.2824, 0.2289], ["O", 0.1823, 0.0085, 0.8933], ["O", 0.3999, 0.0667, 0.0383]]}, "structure_after_r2scan": {"lattice_angstrom": [[11.314, 0.236, 0.078], [0.236, 11.448, 0.295], [0.078, 0.295, 11.416]], "sites_fractional": [["O", 0.6241, 0.8089, 0.3439], ["Al", 0.4596, 0.8887, 0.7173], ["Al", 0.5103, 0.9702, 0.0019], ["Nd", 0.2109, 0.9947, 0.0951], ["Al", 0.0728, 0.0111, 0.7996], ["O", 0.7665, 0.272, 0.3991], ["O", 0.5232, 0.6538, 0.986], ["Al", 0.4299, 0.3986, 0.5586], ["O", 0.5176, 0.8469, 0.1005], ["O", 0.0798, 0.4187, 0.4449], ["Al", 0.0192, 0.5613, 0.4196], ["O", 0.282, 0.3103, 0.8749], ["O", 0.6531, 0.0319, 0.9842], ["Al", 0.6986, 0.9324, 0.2971], ["O", 0.4123, 0.7414, 0.7399], ["O", 0.4096, 0.6005, 0.1984], ["O", 0.4792, 0.9363, 0.8597], ["O", 0.4436, 0.736, 0.465], ["O", 0.8843, 0.5858, 0.497], ["Al", 0.4167, 0.7324, 0.0849], ["O", 0.1644, 0.7068, 0.7629], ["O", 0.1145, 0.6774, 0.4472], ["Al", 0.9064, 0.175, 0.699], ["O", 0.5899, 0.0323, 0.2213], ["O", 0.8748, 0.8123, 0.6368], ["O", 0.5015, 0.4213, 0.8683], ["O", 0.1016, 0.4645, 0.7023], ["Nd", 0.1366, 0.3026, 0.5982], ["O", 0.3372, 0.3183, 0.6593], ["O", 0.8592, 0.3674, 0.9776], ["O", 0.1467, 0.4614, 0.0741], ["Nd", 0.9008, 0.4303, 0.7843], ["Nd", 0.4361, 0.2029, 0.2114], ["Nd", 0.5954, 0.5988, 0.7727], ["O", 0.6672, 0.6657, 0.5796], ["O", 0.369, 0.4919, 0.4418], ["O", 0.7294, 0.5357, 0.1185], ["O", 0.1842, 0.11, 0.5127], ["Nd", 0.1359, 0.3586, 0.26], ["O", 0.2885, 0.5405, 0.849], ["Al", 0.4732, 0.5094, 0.3251], ["Nd", 0.9531, 0.1835, 0.0267], ["O", 0.8055, 0.1409, 0.1695], ["O", 0.8028, 0.8781, 0.1963], ["O", 0.8252, 0.1808, 0.8293], ["O", 0.9923, 0.9347, 0.4408], ["Nd", 0.503, 0.4666, 0.0628], ["Al", 0.0987, 0.8282, 0.3975], ["O", 0.0714, 0.8191, 0.2463], ["Nd", 0.2963, 0.6563, 0.5599], ["Nd", 0.6003, 0.1119, 0.5362], ["Al", 0.1382, 0.5579, 0.8064], ["O", 0.605, 0.5565, 0.3862], ["O", 0.0555, 0.1605, 0.7467], ["Nd", 0.9365, 0.7545, 0.8438], ["Nd", 0.7312, 0.4203, 0.5233], ["O", 0.7019, 0.4213, 0.7281], ["Al", 0.951, 0.8612, 0.1502], ["O", 0.91, 0.3091, 0.6191], ["O", 0.0129, 0.5627, 0.8955], ["Nd", 0.6445, 0.2694, 0.8602], ["Nd", 0.9402, 0.5167, 0.0803], ["O", 0.5312, 0.3835, 0.2563], ["O", 0.2331, 0.8686, 0.4661], ["O", 0.8566, 0.0636, 0.6138], ["Nd", 0.1798, 0.663, 0.164], ["Al", 0.2132, 0.9691, 0.5787], ["O", 0.74, 0.019, 0.4068], ["O", 0.294, 0.2703, 0.3578], ["Al", 0.2922, 0.1258, 0.4044], ["O", 0.6114, 0.2507, 0.0776], ["O", 0.3361, 0.9772, 0.6683], ["Al", 0.9455, 0.936, 0.5871], ["Al", 0.3664, 0.4165, 0.7863], ["Nd", 0.895, 0.1248, 0.3596], ["Al", 0.82, 0.6779, 0.6025], ["Al", 0.2275, 0.3364, 0.0151], ["Al", 0.6731, 0.1055, 0.1108], ["O", 0.309, 0.8141, 0.1868], ["O", 0.564, 0.1441, 0.7471], ["O", 0.0849, 0.9398, 0.6624], ["Nd", 0.4216, 0.8917, 0.3273], ["Al", 0.5931, 0.6944, 0.4467], ["O", 0.7374, 0.7894, 0.8917], ["O", 0.9467, 0.7357, 0.0614], ["Nd", 0.7194, 0.9737, 0.7961], ["O", 0.3471, 0.3489, 0.1063], ["O", 0.5912, 0.9248, 0.6454], ["O", 0.2821, 0.0562, 0.2698], ["O", 0.148, 0.2143, 0.07], ["Al", 0.301, 0.699, 0.8428], ["O", 0.824, 0.6145, 0.7465], ["O", 0.0314, 0.5559, 0.2629], ["O", 0.9373, 0.9559, 0.8445], ["O", 0.0069, 0.9951, 0.0993], ["Nd", 0.3527, 0.1205, 0.8194], ["O", 0.2892, 0.731, 0.9896], ["O", 0.5585, 0.3187, 0.5311], ["Nd", 0.6995, 0.7362, 0.0792], ["Nd", 0.7385, 0.3452, 0.209], ["O", 0.4388, 0.0732, 0.4311], ["O", 0.4348, 0.5121, 0.6626], ["O", 0.9517, 0.3033, 0.214], ["O", 0.1945, 0.009, 0.8894], ["O", 0.4014, 0.0802, 0.0295]]}, "run_times": ["r²SCAN and HSE06 on the channel's crystal in our DFT code (4 atoms): 11 s on 16 vCPUs (Intel Xeon).", "melt, quench and vibrations of the glass with PET-MAD, 6 runs (105 atoms): 1,451 to 5,442 s each on 4 vCPUs (AMD EPYC, Intel Xeon).", "r²SCAN relaxation of the glass in our DFT code, 6 runs (105 atoms): 212 to 627 s each on 16 vCPUs (AMD EPYC, Intel Xeon).", "levels of the glass in our DFT code, once with HSE06 and twice with dielectric-dependent PBE0, 6 runs (105 atoms): 181 to 451 s each on 16 vCPUs (AMD EPYC).", "melt and quench of the insulator on the channel with PET-MAD, 10 runs (287 atoms): 630 to 2,578 s each on 16 vCPUs (AMD EPYC, Intel Xeon).", "r²SCAN relaxation of the stack in our DFT code, 10 runs (377 atoms): 400 to 928 s each on 16 vCPUs (AMD EPYC, Intel Xeon)."]}